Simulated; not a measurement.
{"formula": "Ti4ZnPN2", "space_group": "P-6m2", "property": "relaxed structure and formation energy", "method": {"name": "r²SCAN", "program": "dft", "known_error": "On compounds other than oxides and halides in our tests, it missed measured formation enthalpies by 0.06 eV per atom and volumes by 1.6% on average. Its competing phases and elements may have used any of our builds. Put on one zero, their energies agreed within 0.13 meV per atom in nine of ten, but about one magnetic run in fifty ended in another state."}, "notes": ["A learned potential took the relaxation's first steps, and DFT finished it. No distortion of lower symmetry was looked for, except any that an order of spins or orbitals brings, so the crystal may be unstable against one.", "The hull is built from a list of measured and predicted phases of these elements, in the same method. Most of those were relaxed by a learned potential and then loosely by DFT, which in a few left the potential's cell as it was.", "In our tests the cohesive energies of 22 transition metals missed by 0.4 eV per atom on average, and a compound carries its elements' errors in proportion.", "The states at the Fermi level are averaged over about 0.1 eV.", "A label such as Ti1 counts that element's sites, in the structure's order.", "Our list of phases has no other structure of this formula, so none was compared."], "values": {"formation_energy_eV_per_atom": -1.344, "energy_above_hull_meV_per_atom": 109, "cohesive_energy_eV_per_atom": 5.49, "band_gap_eV": 0.0, "states_at_fermi_level_per_eV_per_atom": 0.38, "unenhanced_sommerfeld_coefficient_mJ_per_K2_per_mol_of_atoms": 0.89, "density_g_per_cm3": 5.2, "volume_Å3_per_atom": 12.6, "magnetic_order": "none", "dimensions_of_bonding": 3, "is_polar": false, "nearest_neighbours_Å": {"Ti–N": 2.07, "Ti–P": 2.47, "Ti–Zn": 2.81}, "neighbours": {"Ti1": "3 N at 2.13 Å, 3 P at 2.47 Å and 10 Ti (3 at 2.86, 6 at 3.08 and 1 at 3.44 Å) [TiN₃P₃ octahedron, angles 77 to 95°]", "Ti2": "3 N at 2.07 Å, 3 Zn at 2.81 Å and 9 Ti (3 at 2.86 and 6 at 3.08 Å)", "Zn": "6 Ti at 2.81 Å and 6 Zn at 3.08 Å [anticuboctahedron]", "P": "6 Ti at 2.47 Å", "N": "6 Ti (3 at 2.07 and 3 at 2.13 Å)"}, "lowest_mixture_of_other_formulas": [{"formula": "Ti3PN", "space_group": "Cmcm", "share_of_atoms": 0.625, "formation_energy_eV_per_atom": -1.547, "structure_is_from": "Alexandria"}, {"formula": "TiN", "space_group": "Fm-3m", "share_of_atoms": 0.25, "formation_energy_eV_per_atom": -1.943, "structure_is_from": "the Materials Project"}, {"formula": "Zn", "share_of_atoms": 0.125}], "energy_above_that_mixture_meV_per_atom": 109}, "structure": {"cell": {"a": 3.077, "c": 12.289}, "sites": [["Ti", "2g", 0, 0, 0.36], ["Ti", "2h", "1/3", "2/3", 0.1772], ["Zn", "1a", 0, 0, 0], ["P", "1d", "1/3", "2/3", 0.5], ["N", "2i", "2/3", "1/3", 0.2642]], "relaxed_in": "r²SCAN", "before_relaxation": {"source": "a calculated one from the Open Quantum Materials Database", "space_group": "P-6m2", "cell": {"a": 3.078, "c": 12.35}, "sites": [["Ti", "2g", 0, 0, 0.3598], ["Ti", "2h", "1/3", "2/3", 0.1773], ["Zn", "1a", 0, 0, 0], ["P", "1d", "1/3", "2/3", 0.5], ["N", "2i", "2/3", "1/3", 0.2642]]}}, "notes_on_the_results": {"notes": ["Through its 3 P and 3 N, Ti1 shares a face with 1 Ti, edges with 9 Ti, and corners with 9 Ti (Ti–N/P–Ti 138 to 178°). Through its 3 N, Ti2 shares edges with 3 Ti, and corners with 9 Ti (Ti–N–Ti 96 to 178°). That count leaves out Zn.", "The formation energy is relative to ω-Ti (lower in r²SCAN than its usual form), hcp Zn, black P (measured enthalpies usually start from red P or else from white P, which lies higher) and N₂ molecules.", "No lower state came from starting with parallel or opposed spins."]}, "run_times": {"relaxation_and_ground_state": ["The learned potential PET-MAD, first guess at the structure, which DFT may not use (8 atoms): 11 s on 4 vCPUs (Intel Xeon).", "r²SCAN single point, 9 runs: from 10 s (8 atoms, 432 k-points, light settings) to 48 s (16 atoms, 288 k-points, spin-polarised, light settings) on 4 vCPUs (Intel Xeon), summing to 2.8 min.", "r²SCAN single point, 2 runs (16 atoms, spin-polarised, light settings): 10 s (216 k-points) and 17 s (288 k-points) on 16 vCPUs (AMD EPYC).", "r²SCAN relaxation (8 atoms, 432 k-points, 6 steps): 15 s on 4 vCPUs (Intel Xeon).", "r²SCAN relaxation (8 atoms, 1,024 k-points, 5 steps): 10 s on 16 vCPUs (Intel Xeon).", "r²SCAN single point with band energies (8 atoms, 676 k-points, bands at 204 k-points): 23 s on 4 vCPUs (Intel Xeon).", "Together these used 24 vCPU-minutes."]}}